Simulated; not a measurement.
{"formula": "Ti3P2", "space_group": "Pnma", "property": "Bader charges", "method": {"name": "r²SCAN, with Bader's analysis of the density", "program": "our DFT code", "known_error": "In our tests on over 100 crystals, our DFT code's and VASP's mean charges of an element differed by 0.01 e in the median, and by about 0.3 e at most, in perchlorates, where our DFT code's match a calculation with all the electrons."}, "notes": ["Sites are numbered by element in the order of the structure's list, and are given only where an element's atoms differ by 0.05 e or more.", "A Bader charge is not an oxidation state: in a salt it's usually smaller, and in an alloy it also counts how the atoms share the space.", "Our own script averages the atoms' charges, and gives any maximum of the density on a bond between two like atoms of a non-metal or metalloid to those atoms.", "Electrons between the atoms, as in an electride, count as an atom's unless the density has a maximum there."], "values": {"mean_charges_e": {"Ti": 1.24, "P": -1.85}, "charges_of_unlike_sites_e": {"Ti1": 1.32, "Ti2": 1.19, "Ti3": 1.2, "P1": -1.89, "P2": -1.82}, "mean_basin_volumes_Å3": {"Ti": 10.9, "P": 21.3}}, "structure": {"cell": {"a": 9.599, "b": 3.454, "c": 9.11}, "sites": [["Ti", "4c", 0.0428, 0.25, 0.1256], ["Ti", "4c", 0.2179, 0.25, 0.7975], ["Ti", "4c", 0.373, 0.25, 0.0672], ["P", "4c", 0.3074, 0.25, 0.5009], ["P", "4c", 0.476, 0.25, 0.8215]], "relaxed_in": "r²SCAN", "starting_structure": "a calculated one from the Alexandria database"}, "ground_state": {"method": "r²SCAN", "program": "our DFT code", "energy_above_hull_meV_per_atom": 0, "magnetic_order": "none"}, "run_times": {"this_property": ["Our DFT code, r²SCAN single point with Bader charges (20 atoms, 288 k-points): 21 s on 16 vCPUs (AMD EPYC)."]}}